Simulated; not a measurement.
{"formula": "Ti(IO3)4", "space_group": "P-1", "property": "dielectric response", "method": {"name": "r²SCAN perturbation theory, at 0 K", "program": "dft", "known_error": "In our tests against measurements, in r²SCAN, electronic permittivities under 5, in transition metals' compounds, were typically 10% off (4 crystals), and static ones from 20 to 40 were 16% off (20, mostly measured at room temperature)."}, "notes": ["The indices and the reflectance, at normal incidence, hold well below the gap and above the vibrations, and the polarisability is by Clausius and Mossotti's relation. A single permittivity is a mean over directions, and the single index and the reflectance follow from the mean electronic permittivity. The principal indices are listed lowest first, and the birefringence is their spread.", "Tensors have x along a and y in the plane of a and b, and a Born tensor is that of the atom at its site's listed position, with a row for each direction of the field. An element's sites are numbered in the structure's order.", "The listed frequencies are harmonic, at Γ and transverse, with each degenerate set given once. Stability away from Γ wasn't calculated.", "The values leave out spin–orbit coupling.", "The remaining notes are on the crystal's structure and ground state.", "The gap in r²SCAN is typically 20 to 30% too narrow, by our tests."], "structure": {"cell": {"a": 5.38, "b": 6.813, "c": 7.521, "alpha": 89.91, "beta": 75.39, "gamma": 77.88}, "sites": [["Ti", "1a", 0, 0, 0], ["I", "2i", 0.0761, 0.3149, 0.3216], ["I", "2i", 0.4818, 0.2611, 0.7768], ["O", "2i", 0.0621, 0.738, 0.872], ["O", "2i", 0.1551, 0.4423, 0.6124], ["O", "2i", 0.262, 0.9036, 0.1304], ["O", "2i", 0.2751, 0.0743, 0.7991], ["O", "2i", 0.3389, 0.8005, 0.4557], ["O", "2i", 0.3483, 0.4045, 0.1828]], "relaxed_in": "r²SCAN", "starting_structure": "a calculated one from the Open Quantum Materials Database"}, "values": {"static_permittivity": 28.9, "electronic_permittivity": 4.54, "ionic_permittivity": 24.4, "refractive_index": 2.13, "principal_refractive_indices": [2.015, 2.104, 2.267], "birefringence": 0.252, "reflectance_below_the_gap": 0.131, "electronic_polarisability_Å3_per_formula_unit": 33.7, "static_permittivity_tensor": [[41.8, -1.2, 15.1], [-1.2, 16.9, -2.0], [15.1, -2.0, 28.0]], "electronic_permittivity_tensor": [[4.98, 0.31, 0.21], [0.31, 4.17, 0.01], [0.21, 0.01, 4.48]], "born_charges_e": [{"site": "Ti", "mean": 7.32, "tensor": [[8.63, 1.51, -0.01], [0.24, 6.66, -1.04], [1.15, 1.52, 6.67]]}, {"site": "I1", "mean": 4.32, "tensor": [[4.17, 0.44, 0.01], [1.31, 3.64, 1.63], [0, 0.9, 5.14]]}, {"site": "I2", "mean": 4.84, "tensor": [[6.1, -0.26, 0.77], [-0.54, 4.54, -1.18], [0.37, -1.68, 3.89]]}, {"site": "O1", "mean": -2.43, "tensor": [[-1.85, -0.85, -1.19], [-1.15, -2.76, -1.91], [-1.0, -1.43, -2.69]]}, {"site": "O2", "mean": -2.14, "tensor": [[-1.97, 0.79, -0.9], [0.76, -2.27, -0.2], [-0.53, -0.75, -2.17]]}, {"site": "O3", "mean": -2.71, "tensor": [[-4.01, 2.0, -1.51], [1.42, -2.23, 0.66], [-1.82, 1.05, -1.89]]}, {"site": "O4", "mean": -2.38, "tensor": [[-3.42, -1.84, 1.37], [-1.13, -1.88, 0.85], [1.26, 0.89, -1.83]]}, {"site": "O5", "mean": -1.49, "tensor": [[-1.37, 0.16, 0.61], [-0.13, -0.85, 0.67], [0.72, -0.12, -2.26]]}, {"site": "O6", "mean": -1.67, "tensor": [[-1.98, -1.2, 0.84], [-0.67, -1.52, 0], [0.43, 0.36, -1.52]]}], "infrared_active_frequencies_cm-1": [78, 80, 106, 117, 128, 158, 168, 215, 219, 242, 267, 282, 299, 334, 358, 383, 441, 487, 617, 634, 716, 738, 814, 850], "permittivity_that_each_adds": [7.8, 2.08, 0.23, 1.29, 1.92, 0.88, 0.66, 0.41, 4.02, 1.02, 0.17, 1.23, 0.21, 0.21, 0.06, 0.06, 0.21, 0.35, 0.73, 0.28, 0.34, 0.15, 0.03, 0.02], "other_optical_frequencies_cm-1": [49, 57, 73, 94, 110, 130, 157, 178, 188, 210, 224, 311, 329, 338, 358, 371, 418, 475, 643, 686, 707, 799, 850, 870], "highest_polar_longitudinal_frequency_cm-1": 877}, "ground_state": {"method": "r²SCAN", "program": "dft", "energy_above_hull_meV_per_atom": 0, "magnetic_order": "none"}, "notes_on_the_results": {"notes": ["Of the 24.4 that the ions add to the mean permittivity, 7.80 comes from the vibration at 78 cm⁻¹ (kinetic energy 62% I, 23% O and 16% Ti), 4.02 from that at 219 cm⁻¹ (69% O, 19% Ti and 13% I) and 2.08 from that at 80 cm⁻¹ (75% I and 22% O). The polar vibrations' mean frequency, weighted by what each adds and taken over inverse squares, is 109 cm⁻¹.", "The lowest optical vibration's kinetic energy is 76% O and 24% I, and the highest one's 95% O.", "The structure's symmetry forbids piezoelectricity."]}, "run_times": {"this_property": ["r²SCAN DFPT Γ-point phonons, permittivity and Born charges with their ground state (17 atoms, 60 k-points, further k-points of its own for the field's response): 65 s on 16 vCPUs (AMD EPYC)."]}}